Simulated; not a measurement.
{"formula": "Mn2P2O7", "space_group": "C2/m", "property": "the electronic and static permittivities, Born charges and optical vibrations at Γ", "method": {"name": "the dielectric response, starting from the crystal as relaxed in PBEsol", "program": "our DFT code", "run_in": "PBEsol", "as_run": ["Our DFT code calculated the response to a field and the vibrations at Γ by perturbation theory in PBEsol, for the relaxed crystal, in its magnetic order."], "by_quantity": ["birefringence: PBEsol, of the electrons alone, at long wavelengths; in size", "refractive index: PBEsol, of the electrons alone, at long wavelengths"], "in_general": "Perturbation theory gives the electronic permittivity and, except in most magnets, the Born charges. Where it can't take the ground state's functional, another stands in. Harmonic vibrations give the ions' part. Against measurements, r²SCAN's electronic permittivity was typically 5% off (HSE06's 2%), at worst 31% high or 66% low, and the top frequency 3%. Across 120 crystals, r²SCAN's static permittivity was typically 4% off below 20, and 21% above. Our DFT code gives the electrons' response and force constants. A repeat uses VASP. Our own scripts take slopes where runs give only forces or Berry phases, impose symmetry and sum rules, find the modes, and apply Gonze and Lee's formulas."}, "notes": ["Our DFT code calculated the response to a field and the vibrations at Γ by perturbation theory in PBEsol, for the relaxed crystal, in its magnetic order."], "structure": {"cell": {"a": 6.617, "b": 8.514, "c": 4.549, "beta": 102.87}, "sites": [["Mn", "4g", 0, 0.3094, 0], ["P", "4i", 0.2176, 0, 0.4068], ["O", "2c", 0, 0, 0.5], ["O", "4i", 0.3767, 0, 0.7085], ["O", "8j", 0.2258, 0.1496, 0.2219]], "relaxed_in": "PBEsol", "starting_structure": "a calculated one from the Materials Project"}, "values": {"electronic_permittivity": 3.56, "static_permittivity": 11.6, "refractive_index": 1.888, "birefringence": 0.061, "lowest_optical_vibration_at_Γ_in_cm⁻¹": 82, "highest_vibration_at_Γ_without_the_longitudinal_shift_in_cm⁻¹": 1070, "highest_vibration_at_Γ_with_the_longitudinal_shift_in_cm⁻¹": 1172}, "notes_on_the_results": {"notes": ["Electronic permittivity ε∞, with the ions held: 3.62 along b, and from 3.42 to 3.65 in the plane of a and c, with a mean of 3.56. Well below the gap and above the vibrations, the mean gives a refractive index of 1.888, and the birefringence is 0.061.", "Born charges in e, as means over directions: Mn +2.56 (principal values +2.29, +2.67 and +2.73), P +4.03, O1 −2.17 (principal values −4.53, −1.03 and −0.94), O2 −1.89 (principal values −2.89, −1.55 and −1.22), O3 −1.81 (principal values −2.75, −1.60 and −1.09).", "Static permittivity, with the ions free and the cell held: 9.30 along b, and from 9.49 to 15.9 in the plane of a and c, with a mean of 11.6. Of the 8.01 that the ions add to the mean, 3.22 comes from the vibration at 134 cm⁻¹ (kinetic energy 60% Mn, 29% O and 11% P), 1.14 from that at 236 cm⁻¹ (52% Mn and 38% O) and 0.66 from that at 286 cm⁻¹ (51% O and 40% Mn). The lowest vibration that adds 0.1 or more is at 82 cm⁻¹ (89% O), and adds 0.55. The polar vibrations' mean frequency, weighted by what each adds and taken over inverse squares, is 156 cm⁻¹.", "Optical vibrations at Γ, without the longitudinal shift, run from 82 to 1070 cm⁻¹, and number 30. The lowest one's kinetic energy is 89% O, and the highest one's 92% O. With the field that a long polar wave brings, the highest frequency in any direction is 1172 cm⁻¹, and that vibration's kinetic energy is 62% O and 38% P."]}, "run_times": {"this_calculation": ["Our DFT code, PBEsol DFPT Γ-point phonons, permittivity and Born charges with their ground state (22 atoms, 75 k-points, 144-point k-mesh for the field's response in a reduced basis, spin-polarised): 6.3 min on 16 vCPUs (AMD EPYC)."]}}